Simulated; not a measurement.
{"formula": "PrB6", "space_group": "Pm-3m", "property": "relaxed structure and ground state", "method": {"name": "r²SCAN+D3", "program": "our DFT code", "in_general": "The crystal is relaxed with density functional theory in our DFT code, a plane-wave PAW code, using r²SCAN+D3, with spin. That is r²SCAN, a meta-GGA functional, with the D3(BJ) correction for dispersion forces. DFT starts from a learned potential's guess (PET-MAD or PET-OMat) where that lies near the starting structure, and from the starting structure too where the guess goes far. A few collinear magnetic orders are tried wherever a moment survives, and the relaxation keeps the starting symmetry unless such an order lowers it. All this is at 0 K, for perfectly ordered crystals, without zero-point energy, spin–orbit coupling or a Hubbard U. D3 adds an attraction between pairs of atoms, whose strength goes by their elements and their numbers of neighbours. It is used with Becke–Johnson damping and without its three-body term. D4 has one, but its pair terms differ too, since they depend on charges and have other fitted numbers. In the binding between layers, chains or molecules, that difference outweighed the triples in about half of 38 crystals that we compared. For some elements the pairs' strength can change abruptly with the number of neighbours, which put steps of up to 75 meV per atom in the energies of their measured crystals as we scaled the cells. Such steps turned up with Cr, Mn, Fe, Co, Ni, Ge, Mo, Tc, Ru, Pd, In, Sn, W, Re, Tl and Pb, though seldom with some of them.", "caveats": ["Holding 4f in the core leaves false steps in formation energy. Beyond La's own error against measurement, our sesquioxides in plain r²SCAN are bound too weakly by 0.4 eV for each Pr, 0.25 for Nd and 0.1 for Sm, and too strongly by up to 0.1 for Tb to Er and 0.2 for Tm.", "The steps are smaller in alloys. The energy above competing phases mostly cancels these steps. A frozen 4f shell overstates the lanthanides' contraction. In our r²SCAN tests against measured cells, insulators' volumes were typically 2% too large with Pr or Nd and 1 to 2% too small with Dy to Tm, against 0.5% too large with Y, La or Lu.", "Our PAW files hold the 4f electrons of Pr in the core, as those of a trivalent ion, so its 4f moments and levels are left out unless a method treats that shell by name."]}, "notes": ["Pr is calculated as trivalent, with its 4f electrons held in the core, so their moment and levels are left out. Its PAW file is pslibrary's, regenerated by Quantum ESPRESSO 7.5's atomic code with an added f projector that was set by agreement with VASP.", "Holding 4f in the core leaves false steps in formation energy. Beyond La's own error against measurement, our sesquioxides in plain r²SCAN are bound too weakly by 0.4 eV for each Pr, 0.25 for Nd and 0.1 for Sm, and too strongly by up to 0.1 for Tb to Er and 0.2 for Tm. Gd's and Lu's, with 4f in the valence, are 0.15 and 0.2 too weak on that scale. The steps are smaller in alloys. The energy above competing phases mostly cancels these steps. A frozen 4f shell overstates the lanthanides' contraction. In our r²SCAN tests against measured cells, insulators' volumes were typically 2% too large with Pr or Nd and 1 to 2% too small with Dy to Tm, against 0.5% too large with Y, La or Lu."], "values": {"volume_Å3_per_atom": 10.04, "density_g_per_cm3": 4.86, "formation_energy_eV_per_atom": -0.557, "band_gap_eV": 0.0, "magnetic_order_without_4f_moments": "none"}, "structure": {"cell": {"a": 4.127}, "sites": [["Pr", "1a", 0, 0, 0], ["B", "6f", 0.1999, 0.5, 0.5]], "relaxed_in": "r²SCAN+D3", "starting_structure": "a measured one from the Crystallography Open Database", "before_relaxation": {"space_group": "Pm-3m", "cell": {"a": 4.121}, "sites": [["Pr", "1a", 0, 0, 0], ["B", "6f", 0.207, 0.5, 0.5]]}}, "measured": ["Measured at an unlisted temperature: a = 4.121 Å (Wyckoff, The Structure of Crystals, supplement to the second edition, 1935; COD 5910067). Cells that old were often given in kX units, and so may be 0.2% too short. The relaxed volume is 0.4% larger. In the measured cell, the relaxed fractional coordinates put every atom within 0.03 Å of its measured place."], "notes_on_the_results": {"notes": ["Relaxed PrB₆: space group Pm-3m, 7 atoms in the primitive cell, 10.04 Å³ per atom, 4.86 g/cm³", "Neighbours: Pr has 24 B at 3.03 Å. B has 5 B (1 at 1.65 and 4 at 1.75 Å) and 4 Pr at 3.03 Å.", "Formation energy: −0.557 eV per atom, from double hcp Pr (space group P6_3/mmc) and α-rhombohedral B (space group R-3m).", "Magnetism: no moments survive from a start with parallel spins. Pr's 4f moment is left out, since its 4f electrons are held in the core.", "Band gap (r²SCAN+D3): none, so it is a metal. The density of states at the Fermi level, averaged over about 0.1 eV, is 0.10 per eV per atom."]}, "run_times": {"this_calculation": ["Our DFT code, r²SCAN+D3 single point, 4 runs (7 atoms): from 4 s (128 k-points, spin-polarised) to 5 s (500 k-points, spin-polarised, light settings) on 4 vCPUs (AMD EPYC), summing to 17 s.", "Our DFT code, r²SCAN+D3 relaxation (7 atoms, 9×9×9 k-mesh, 6 steps): 6 s on 4 vCPUs (AMD EPYC).", "Our DFT code, r²SCAN+D3 single point with band energies (7 atoms, 686 k-points, bands at 118 k-points): 5 s on 4 vCPUs (AMD EPYC).", "s-dftd3, D3 dispersion energies at several volumes (7 atoms): 1 s on 4 vCPUs (AMD EPYC).", "Together these used 1.9 vCPU-minutes."]}}